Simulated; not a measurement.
{"formula": "RhZn3Ga", "space_group": "P2_13", "property": "electric field gradients and quadrupole couplings", "method": {"name": "r²SCAN", "program": "dft", "known_error": "In our tests on 74 crystals, 83 quadrupole couplings of various elements lay typically 10% from the measured ones, and within 25% four times in five, though small ones can be far off."}, "notes": ["The gradients are for atoms at rest. Vzz is the tensor's principal value of largest size. A coupling is the size of eQVzz/h, for the isotope's tabulated quadrupole moment Q (Stone, IAEA, INDC(NDS)-0833, 2021)."], "caution": "Some of these results are doubtful; see the notes after them.", "structure": {"cell": {"a": 6.58}, "sites": [["Rh", "4a", 0.3105, 0.3105, 0.3105], ["Zn", "12b", 0.0405, 0.6218, 0.1983], ["Ga", "4a", 0.9357, 0.9357, 0.9357]], "relaxed_in": "r²SCAN", "starting_structure": "a calculated one from the Alexandria database"}, "values": {"sites": {"Rh": {"Vzz_1e21_V_per_m2": 0.18, "asymmetry": 0.0}, "Zn": {"Vzz_1e21_V_per_m2": 4.68, "asymmetry": 0.83, "isotope": "67Zn", "quadrupole_coupling_size_MHz": 13.8, "highest_NQR_line_MHz": 3.75}, "Ga": {"Vzz_1e21_V_per_m2": 8.61, "asymmetry": 0.0, "Vzz_axis": "along ⟨111⟩", "isotope": "69Ga", "quadrupole_coupling_size_MHz": 35.6, "highest_NQR_line_MHz": 17.8}}}, "ground_state": {"method": "r²SCAN", "program": "dft", "energy_above_hull_meV_per_atom": 37, "magnetic_order": "none"}, "notes_on_the_results": {"notes": ["Among the atoms of Ga, Vzz lies along 4 different directions.", "By Löwdin's projections, Ga's p orbital along the axis of Vzz holds 1.04 electrons, and the two across it 1.03 each on average. These counts move charge from anions to cations, so they compare only between sites with like neighbours, and to about 0.03 electron. In our tests an imbalance of under 0.2 electron followed the gradient poorly.", "At Rh and Zn, a coarser mesh of k-points may change the gradient by up to a quarter, or by 0.04 × 10²¹ V/m² where it is small.", "Where the asymmetry is near 1, Vzz's sign and axis say little."]}, "run_times": {"this_property": ["r²SCAN single point with electric field gradients, 2 runs (20 atoms): 9 s (432 k-points) and 27 s (686 k-points) on 16 vCPUs.", "r²SCAN single point (20 atoms, 432 k-points): 23 s on 16 vCPUs (Intel Xeon).", "Together these used 16 vCPU-minutes."]}}